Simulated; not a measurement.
{"formula": "C6H14Mn2N2O10P2", "space_group": "P2_1/c", "property": "magnetic ground state among collinear orders", "method": {"name": "r²SCAN+rVV10", "program": "dft", "known_error": "On insulators without a U in our tests, it told rightly whether a magnet has a net moment or is an antiferromagnet in 124 of 135, missed measured ordered moments by 0.4 μB on average, and gave an order to 9 of 22 that really have none. Its competing phases and elements may have used any of our builds. Put on one zero, their energies agreed within 0.13 meV per atom in nine of ten, but about one magnetic run in fifty ended in another state."}, "notes": ["The moments are spins alone, and a site's is that within a sphere whose radius is about 0.4 of its atom's shortest bond.", "Without a U, the gap in r²SCAN+rVV10 of a compound with moments on an open d shell can be several times too narrow."], "caution": "Some of these results are doubtful; see the notes after them.", "structure": {"cell": {"a": 6.007, "b": 10.63, "c": 10.313, "beta": 99.07}, "sites": [["N", "4e", 0.2057, 0.0697, 0.0118], ["H", "4e", 0.0504, 0.1958, 0.1254], ["H", "4e", 0.0856, 0.6799, 0.5387], ["H", "4e", 0.0671, 0.0188, 0.8202], ["H", "4e", 0.2981, 0.0325, 0.0985], ["H", "4e", 0.3062, 0.5692, 0.3868], ["H", "4e", 0.3036, 0.137, 0.9744], ["H", "4e", 0.26, 0.7151, 0.7693], ["Mn", "4e", 0.3843, 0.1119, 0.4083], ["C", "4e", -0.0018, 0.1286, 0.0469], ["C", "4e", 0.0721, 0.5529, 0.0378], ["C", "4e", 0.1503, 0.5283, 0.4088], ["P", "4e", 0.4687, 0.6543, 0.7703], ["O", "4e", 0.0146, 0.1174, 0.382], ["O", "4e", 0.2677, 0.5655, 0.0098], ["O", "4e", 0.3827, 0.1851, 0.6009], ["O", "4e", 0.4148, 0.513, 0.7509], ["O", "4e", 0.4368, 0.2059, 0.8487]], "relaxed_in": "r²SCAN+rVV10", "starting_structure": "a measured one from the Crystallography Open Database"}, "values": {"magnetic_order": "antiferromagnetic", "kind_of_order_is_decided_in_this_method": true, "net_moment_μB_per_formula_unit": 0.0, "site_moments_μB": {"Mn": [4.14, -4.14]}, "list_of_orders": [{"order": "the ground state's order (spins opposed in all of the Mn–Mn pairs at 3.26 Å, all at 5.77 Å and none at 5.92 Å)", "energy_meV_per_magnetic_atom": -9.2}, {"order": "spins opposed in all of the Mn–Mn pairs at 3.26 Å, all at 5.77 Å and half at 5.92 Å", "energy_meV_per_magnetic_atom": -8.4}, {"order": "spins opposed in all of the Mn–Mn pairs at 3.26 Å, none at 5.77 Å and none at 5.92 Å", "energy_meV_per_magnetic_atom": -8.1}, {"order": "spins opposed in all of the Mn–Mn pairs at 3.26 Å, all at 5.77 Å and all at 5.92 Å", "energy_meV_per_magnetic_atom": -7.7}, {"order": "parallel spins", "energy_meV_per_magnetic_atom": 0}]}, "ground_state": {"method": "r²SCAN+rVV10", "program": "dft", "energy_above_hull_meV_per_atom": 157}, "notes_on_the_results": {"notes": ["By their coarse meshes of k-points, the list's energies can be several meV off.", "Spins are opposed in all of the Mn–Mn pairs at 3.22 Å. The spins form alternating (001) layers, 1.9 to 3.2 Å apart.", "This is the lowest state found from 13 collinear starts. The list's distances and energies, per Mn, are from rougher runs with fewer k-points, on the structure relaxed from parallel spins. With the two compared states relaxed and with the full k-points, this state lies 10.2 meV per Mn below parallel spins. The list leaves out further states, from −7.4 up."]}}